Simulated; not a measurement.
{"formula": "Cs2TlVBr6", "space_group": "Fm-3m", "property": "effective masses", "method": {"name": "r²SCAN+U+rVV10 without spin–orbit coupling or phonons, as the bare bands' conductivity masses, averaged over each edge's carriers at 300 K", "program": "The DFT code and BoltzTraP2 26.3.1"}, "notes": ["The distance to the next band is the least at one k-point, among the states within 0.1 eV of the edge.", "The masses are averaged over magnetic domains.", "Spin–orbit coupling on its heavy atoms can change the masses markedly.", "The moments are held in their order, which a real crystal may have lost at 300 K. Another order, even of nearly the same energy, can halve or double a heavy mass.", "Values are capped at 50 mₑ. A heavier mass is only rough, and the interpolation's noise can make it far too light.", "These masses can depend strongly on the U, and with the same U two codes differed by a quarter in one of our tests. Real carriers in such a crystal may hop as small polarons, which are left out.", "The remaining notes are on the crystal's structure and ground state.", "In our tests on five chlorides and bromides, the gap in r²SCAN with a U was up to 1.5 eV too narrow.", "r²SCAN+U+rVV10 can choose the wrong magnetic order, or give one to a crystal that really has none."], "caution": "Some of these results are doubtful; see the notes after them.", "structure": {"cell": {"a": 11.264}, "sites": [["Cs", "8c", 0.25, 0.25, 0.25], ["Tl", "4a", 0, 0, 0], ["V", "4b", 0.5, 0.5, 0.5], ["Br", "24e", 0.274, 0, 0]], "relaxed_in": "r²SCAN+U+rVV10 (U = 1 eV on V)", "starting_structure": "a calculated one from the Alexandria database"}, "values": {"electron_mass_mₑ": "over 50", "electron_density_of_states_mass_mₑ": 12, "effective_density_of_conduction_states_at_300_K_per_cm3": 1e+21, "distance_to_the_next_conduction_band_of_its_spin_eV": 1.12, "hole_mass_mₑ": 1.8, "hole_density_of_states_mass_mₑ": 2.4, "effective_density_of_valence_states_at_300_K_per_cm3": 9.4e+19, "distance_to_the_next_valence_band_of_its_spin_eV": 0.0}, "ground_state": {"method": "r²SCAN+U+rVV10", "program": "dft", "energy_above_hull_meV_per_atom": 30, "magnetic_order": "antiferromagnetic"}, "notes_on_the_results": {"notes": ["Electrons: 52 mₑ in all directions. Their density-of-states mass, with all bands and valleys, is 11.7 mₑ. At the edge's own wavevector, the next band of its spin lies 1.13 eV higher. Among the states within 0.1 eV of the edge, that vertical distance falls to about 1.12 eV.", "The magnetic cell is twice as large as the crystal's primitive cell. That folds the bands, so the next band can be the same one, brought from another wavevector."], "on_the_method": {"known_error": "We have no test on magnets or on bands as narrow as its electrons', whose masses depend strongly on the functional and the U, and whose real carriers often hop as small polarons."}}, "run_times": {"this_property": ["r²SCAN+U+rVV10 single point with band energies, 5 runs (20 atoms, 64 k-points, spin-polarised): from 31 s (bands at 25 k-points) to 3.9 min (bands at 320 k-points) on 16 vCPUs (Intel Xeon), summing to 13 min.", "BoltzTraP2, band interpolation and Boltzmann transport (20 atoms, 14 bands, 449 irreducible k-points): 4 s on 4 vCPUs (AMD EPYC).", "Together these used 3.5 vCPU-hours."]}}